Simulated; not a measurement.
{"formula": "Tl3Ac2PuSe6", "space_group": "C2/m", "property": "refractive index and optical absorption", "method": {"name": "r²SCAN+rVV10 by independent particles, moved to HSE06's gap, without excitons, local fields, phonons or spin–orbit coupling", "program": "dft", "known_error": "We have no test on magnets, and in our tests on 54 other crystals with direct gaps over 1.2 eV, it missed the refractive index measured below the gap by 3% on average."}, "notes": ["Spin–orbit coupling, which is left out, splits a partly filled f shell, and may change the gap and this spectrum markedly.", "The onsets share the error of HSE06's gap. We have no test on such magnets, and in our tests on four magnetic dioxides of actinides HSE06 missed the measured gap by 0.3 eV on average.", "Coordinates of k are in the reciprocal axes of the conventional cell.", "The remaining notes are on the crystal's structure and ground state.", "A partly filled 5f shell has several states in r²SCAN, and a calculation can end in one that is up to 0.1 eV per atom above the lowest, with another gap and another ranking of the magnetic orders.", "r²SCAN puts the filled 5f levels of plutonium too high and the empty ones too low, so the real gap may be much wider than r²SCAN's.", "r²SCAN+rVV10 can choose the wrong magnetic order, or give one to a crystal that really has none."], "caution": "Some of these results are doubtful; see the notes after them.", "structure": {"cell": {"a": 7.694, "b": 13.37, "c": 8.009, "beta": 108.77}, "sites": [["Tl", "2a", 0, 0, 0], ["Tl", "4g", 0, 0.3327, 0], ["Ac", "4h", 0, 0.1665, 0.5], ["Pu", "2d", 0, 0.5, 0.5], ["Se", "4i", 0.2549, 0, 0.72], ["Se", "8j", 0.2309, 0.3406, 0.7157]], "relaxed_in": "r²SCAN+rVV10", "starting_structure": "a calculated one from the Alexandria database"}, "values": {"refractive_index_at_long_wavelengths": 2.47, "electronic_permittivity": 6.1, "refractive_index_at_589_nm": 2.61, "refractive_index_at_589_nm_by_polarisation": {"nearly perpendicular to the ab plane": 2.58, "at 3° from a": 2.61, "along b": 2.64}, "birefringence_at_long_wavelengths": 0.033, "birefringence_at_589_nm": 0.055, "abbe_number": null, "onset_of_direct_absorption_at_1_per_μm_eV": 2.91, "onset_above_band_gap_eV": 0.71, "onset_of_direct_absorption_at_10_per_μm_eV": 3.76, "direct_absorption_at_589_nm_per_μm": 0, "efficiency_of_an_ideal_solar_cell_0.5_μm_thick_by_direct_absorption_percent": 6.5}, "ground_state": {"method": "r²SCAN+rVV10", "program": "dft", "energy_above_hull_meV_per_atom": 26, "magnetic_order": "ferromagnetic", "kind_of_order_is_decided_in_this_method": false}, "notes_on_the_results": {"notes": ["Every transition is moved up by 1.39 eV, which makes the least direct gap 2.38 eV, as in HSE06. The band gap in HSE06 is 2.20 eV, and without a phonon or the flip of a spin nothing is absorbed between the two.", "The transition across r²SCAN+rVV10's least direct gap, at the zone-boundary point k = (0.5, 0.5, 0), is forbidden or nearly so: its Kane energy 2|p|²/m is under 0.01 eV. The first transition at that point whose mean Kane energy is 1 eV or more lies 2.28 eV higher.", "Direct absorption that is under 1 per μm, but can still matter in a thick piece, begins at the least direct gap of 2.38 eV.", "Some polarisation reaches 1 per μm at 2.44 eV, but from 2.52 to 2.71 eV none does, and only at 3.24 eV do they all. The first polarisation lies along b and the last nearly perpendicular to the ab plane, 90° apart. In between, the strongest absorption falls back to 0.14 per μm, at 2.64 eV.", "Up to 9 eV, the mean ε₂, smoothed by 0.1 eV, has a peak of 14 at 6.2 eV.", "The mean index rises by 0.1059 from 656 to 486 nm, for an Abbe number of 15.2, which doesn't count, since the crystal absorbs at or near those wavelengths.", "Sunlight (AM1.5G) offers 10.6 mA/cm² above the band gap of 2.20 eV, of which a film 500 nm thick on a mirror, with no reflection at its front, absorbs 3.8 by direct transitions. With only the radiative loss of a perfect absorber with that gap, a film's efficiency would be 6.5%. That is as uncertain as the absorption near the edge.", "The shift exceeds the gap that it corrects, so the strength of the absorption near the edge is uncertain. Where that absorption is strong, the index is uncertain too, even at long wavelengths. In a magnet one shift for all transitions is crude, and those within an ion's own shell, which colour many such crystals, are missing. With Tl and Pu, spin–orbit coupling could lower the edge by anything from almost nothing to about 1.2 eV, and no value from this spectrum is corrected for that. If p, d or f levels of Tl and Pu form a band edge, spin–orbit coupling mixes them, which can brighten a weak or forbidden transition, though not one that parity forbids, and can shrink the spread between polarisations. r²SCAN+rVV10 misplaces the f levels of Pu, so the transitions from or to them are unreliable.", "A weaker band lies below the main absorption, and the onset at 1 per μm may be either's.", "The remaining notes are on the crystal's structure and ground state.", "The ground state's moments on plutonium are the spins alone, without the orbital moments that spin–orbit coupling brings. The real moments on plutonium, and their order, may be quite different, or they may vanish.", "The magnetic order is undecided, since the states that were compared may fill their orbitals differently."]}, "run_times": {"this_property": ["HSE06 single point with band energies, 2 runs (12 atoms, 12 k-points, bands at 6 k-points, spin-polarised): 5.0 to 7.0 min each on 32 vCPUs (Intel Xeon).", "PBEsol+U single point, 2 runs (12 atoms, 8 k-points, spin-polarised): 22 to 30 s each on 4 vCPUs (Intel Xeon).", "PBEsol+U search for the lowest filling of the orbitals (12 atoms, 8 k-points, spin-polarised, light settings): 2.1 min on 4 vCPUs (Intel Xeon).", "r²SCAN+rVV10 single point with independent-particle optics, 2 runs (12 atoms, 108 k-points, spin-polarised): 3.0 min (1 k-point for the optics, 56 empty bands) and 16 min (104 empty bands, k·p interpolation between the k-points) on 16 vCPUs (Intel Xeon).", "Together these used 12 vCPU-hours."]}}